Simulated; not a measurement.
{"formula": "AuGa2", "space_group": "Fm-3m", "property": "relaxed structure and ground state", "method": {"name": "optB88-vdW", "program": "VASP 6.6.1", "in_general": "The crystal is relaxed with density functional theory in VASP, a plane-wave PAW code, using optB88-vdW, a nonlocal van der Waals functional, with spin. DFT starts from a learned potential's guess (PET-MAD or PET-OMat) where that lies near the starting structure, and from the starting structure too where the guess goes far. A few collinear magnetic orders are tried wherever a moment survives, and the relaxation keeps the starting symmetry unless such an order lowers it. All this is at 0 K, for perfectly ordered crystals, without zero-point energy, spin–orbit coupling or a Hubbard U. VASP gives the energies, forces and stresses, and our own optimiser moves the atoms and the cell, with the stress corrected for the finite cutoff."}, "structure": {"cell": {"a": 6.237}, "sites": [["Au", "4a", 0, 0, 0], ["Ga", "8c", 0.25, 0.25, 0.25]], "relaxed_in": "optB88-vdW", "starting_structure": "a measured one from the Crystallography Open Database", "before_relaxation": {"space_group": "Fm-3m", "cell": {"a": 6.063}, "sites": [["Au", "4a", 0, 0, 0], ["Ga", "8c", 0.25, 0.25, 0.25]]}}, "values": {"volume_Å3_per_atom": 20.22, "density_g_per_cm3": 9.21, "formation_energy_eV_per_atom": -0.22, "band_gap_eV": 0.0, "magnetic_order": "none"}, "measured": ["Measured at an unlisted temperature: a = 6.063 Å (Wyckoff, Crystal Structures, volume 1, 1963; COD 9009000). The relaxed volume is 8.9% larger."], "notes_on_the_results": {"notes": ["Relaxed AuGa₂: space group Fm-3m, 3 atoms in the primitive cell, 20.22 Å³ per atom, 9.21 g/cm³", "Neighbours: Au has 8 Ga at 2.70 Å [cube]. Ga has 4 Au at 2.70 Å and 6 Ga at 3.12 Å.", "Formation energy: −0.220 eV per atom, from fcc Au (space group Fm-3m) and α-Ga (space group Cmce).", "Magnetism: no moments. No lower state came from starting with parallel spins.", "Band gap (optB88-vdW): none, so it is a metal. The density of states at the Fermi level, averaged over about 0.1 eV, is 0.33 per eV per atom."]}, "run_times": {"this_calculation": ["VASP, optB88-vdW single point, 3 runs (3 atoms, light settings): from 19 s (5×5×5 k-mesh, spin-polarised) to 26 s (7×7×7 k-mesh) on 16 vCPUs, summing to 68 s.", "The learned potential PET-OMat, finite-difference Hessian to precondition DFT's relaxation, 2 runs (3 atoms): 12 to 13 s each on 4 vCPUs (AMD EPYC).", "VASP, optB88-vdW relaxation, 2 runs (3 atoms, 3 steps): 44 s (7×7×7 k-mesh) and 87 s (12×12×12 k-mesh) on 16 vCPUs (AMD EPYC).", "VASP, optB88-vdW single point with band energies (3 atoms, 9×9×9 k-mesh, bands at 72 k-points): 30 s on 16 vCPUs (AMD EPYC).", "Together these used 63 vCPU-minutes."]}}